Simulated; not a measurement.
{"formula": "Ti4IrN2", "space_group": "Cmcm", "property": "Mössbauer parameters", "of": {"nucleus": "193Ir"}, "method": {"name": "r²SCAN", "program": "dft", "known_error": "These runs use's own PAW data, which differ from the ground state's."}, "notes": ["Spin–orbit coupling is left out, which can move the gradients at and beside Ir. In our tests it moved some heavy elements' by next to nothing, and Bi's in Bi₂Se₃ by over half.", "Where the asymmetry is near 1, the signs and Vzz's axis say little."], "values": {"sites": {"Ir": {"isomer_shift_mm_per_s": 2.32, "quadrupole_splitting_mm_per_s": 3.73, "Vzz_1e21_V_per_m2": 21.1, "asymmetry": 0.96, "Vzz_axis": "along a"}}}, "structure": {"cell": {"a": 3.019, "b": 10.429, "c": 10.988}, "sites": [["Ti", "4a", 0, 0, 0], ["Ti", "4c", 0, 0.4151, 0.25], ["Ti", "8f", 0, 0.2638, 0.6048], ["Ir", "4c", 0, 0.1065, 0.25], ["N", "8f", 0, 0.3662, 0.0585]], "relaxed_in": "r²SCAN", "starting_structure": "a calculated one from the Alexandria database"}, "ground_state": {"method": "r²SCAN", "program": "dft", "energy_above_hull_meV_per_atom": 43, "magnetic_order": "none"}, "notes_on_the_results": {"notes": ["The parameters are for atoms at rest. Velocities are for the γ ray of 73 keV. The splitting has the sign of eQVzz, for the ground level's tabulated quadrupole moment Q of +751 mb (Stone, IAEA, INDC(NDS)-0833, 2021).", "By Löwdin's projections in the DFT code, Ir's d orbitals hold 7.96 electrons, and dxy + dx²−y² − (dxz + dyz)/2 − dz² is +0.09, with z along the axis of Vzz. These counts move charge from anions to cations, so they compare only between sites with like neighbours, and to about 0.03 electron. A positive imbalance makes Vzz more positive, but uneven p orbitals, which aren't counted, often outweigh it.", "The isomer shift is against Ir metal, from the density at the nucleus by a straight line that is fitted to the measured shifts of 7 sites. So few sites make the known error itself unsure, and five of them are complex ions, which we calculated in salts of our own choice."]}, "run_times": {"this_property": ["r²SCAN single point with electric field gradients (14 atoms, 1,176 k-points): 70 s on 4 vCPUs (Intel Xeon).", "r²SCAN single point with electric field gradients on a coarser k-mesh as a check (14 atoms, 576 k-points): 32 s on 4 vCPUs (Intel Xeon).", "r²SCAN single point (14 atoms, 576 k-points): 15 s on 16 vCPUs (AMD EPYC).", "Together these used 11 vCPU-minutes."]}}